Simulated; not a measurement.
{"step": "CH3CH2CH2CH2* → CH3CH2CH2CH* + H*", "face": "CoSi₂(110)", "about": "Part of a network of reactions for the thermal atomic layer deposition of CoSi2 on itself. The slab was cut from the crystal at rev-vdW-DF2's lattice (a = 5.349 Å), and is 7.6 Å thick, with its lowest 60% of atoms held and Co and Si outermost. In rev-vdW-DF2 its surface energy is 16% above that of the lowest face that was tried, (111), at chemical potentials midway between those of the film's equilibria with its two neighbouring solids. In rev-vdW-DF2's tests of this slab with Cl, CO and an adatom, a finer k-mesh than the energies' moved an energy of adsorption by up to 0.03 eV (1.8%), a wider cell (where the site was the same) by 0.02 eV (1.3%), and more held layers by 0.03 eV (1.8%), where the percentages are of those energies' mean size.", "method": "Plane-wave PAW DFT in our DFT code. rev-vdW-DF2 made the structures and vibrations, from starts that learned potentials proposed, and r²SCAN+rVV10, optB88-vdW and RPBE are single points on those structures. optB88-vdW is close kin to rev-vdW-DF2, so their agreement shows little, and RPBE has no dispersion, so it binds large fragments too weakly. A star marks what is adsorbed. Each fragment is alone in its cell on a clean face, where a film that grows is crowded and rough. Energies are electronic, with no zero-point energy unless they say so. The slab is Co30Si60, with its lowest 54 atoms held, in a cell of 1.21 nm² by 25 Å, with a dipole correction. Its k-mesh is 2×2 shifted for structures and 3×3 shifted for energies, which are extrapolated from a Gaussian smearing of 0.2 eV. Each energy had a search for lower electronic states. rev-vdW-DF2's also tested for a magnet, and the other methods have spin only where it found one. Wavenumbers are with the slab held still, so by the reduced mass the stretch of a bond to one of its atoms is too low, by up to about half where that atom is much the lighter. Reactants and products are each at their lowest found, and apart, from runs that aren't among those timed here. Atoms count as bonded within 1.22 times the sum of their covalent radii plus 0.1 Å, and hollows of different stacking aren't told apart.", "search": "The learned potential PET-MAD began 18 scans and 40 guesses with the bonds half made, and refined the lowest, which it also tried at 24 other places. Another learned potential climbed from 32 copies of the lowest tops. DFT tried 4 of the lowest paths, and a lower one may exist. Moves between sites and conformers are taken to be faster than the step. One calculator jumped between all these structures, which is the likely cause of any warning on its trajectory's energy.", "known_errors": ["Against 15 barriers of small molecules on Ru, Rh, Ir and NiAl, derived from measurements (three are those of functionals that match molecular beams, one of them RPBE), the mean absolute error was 0.41 eV (46% of the mean size) in rev-vdW-DF2, 0.50 (55%) in r²SCAN+rVV10, 0.35 (39%) in optB88-vdW and 0.16 (18%) in RPBE. On average rev-vdW-DF2 put the 7 from the gas 0.56 eV (77%) too low, the 5 splittings on the surface 0.29 eV (31%) too low and the 3 recombinations 0.28 eV (22%) too high. In rev-vdW-DF2, 29 differences between them of over 0.2 eV (0.87 on average) were 58% off, and 86% had the right sign. So rev-vdW-DF2 missed our pass mark (0.2 eV and 25%, with differences under 50% off and 85% right in sign). RPBE met it. Trends between faces are barely tested. No measured case had a halogen, a precursor or a large ligand, or was on Mo or a silicide.", "A random 162 steps were searched again on PET-MAD alone, about three times as hard and from another seed. In rev-vdW-DF2 its top was over 0.1 eV lower (about 14% of a typical barrier) in 24, and that much higher in 11. Only 10 of the lower ones were converged saddles that lead to the products, and those were at most 0.5 eV lower.", "As a test of the program alone, VASP made r²SCAN+rVV10 single points on the same structures for 1099 steps of smaller fragments without spin. Its barriers differed from our DFT code's by a mean 0.004 eV (0.6% of their mean size), and by at most 0.03."], "outcome": "The top is a saddle that was converged on DFT's forces, with a negative curvature along its mode. DFT relaxations from its two sides gave the structures before and after it. Those could stop at 0.05 eV/Å, so either may be a shelf and no true minimum.", "top_above_the_reactants_eV": {"rev-vdW-DF2": 0.62, "r²SCAN+rVV10": 0.55, "optB88-vdW": 0.73, "RPBE": 0.65, "range": "0.18 eV, 28% of their mean size (0.18 eV without RPBE)"}, "reaction_energy_eV": {"rev-vdW-DF2": 0.0, "r²SCAN+rVV10": -0.14, "optB88-vdW": 0.06, "RPBE": 0.15, "range": "0.29 eV, of values near zero (0.20 eV without RPBE)", "signs": "differ"}, "rates": {"about": "By transition-state theory, at kT/h over the highest in free energy of the top and the two sides, with no tunnelling, diffusion or count of equivalent paths. Where two fragments meet, a constant is per site, and is to be multiplied by both coverages. The adsorbate's atoms vibrate harmonically on a rigid slab, with imaginary modes and those under 50 cm⁻¹ raised to that, which understates the entropy of what is loosely bound.", "°C": [200, 300, 400], "forward": {"rev-vdW-DF2_zero_point_change_to_the_top_eV": -0.12, "rev-vdW-DF2_prefactor_over_the_top_at_300_°C_per_s": "6.7e+12", "log10_rate_constant_per_s": {"rev-vdW-DF2": [7.4, 8.4, 9.1], "r²SCAN+rVV10": [8.2, 9.0, 9.6], "optB88-vdW": [6.2, 7.4, 8.3], "RPBE": [7.1, 8.2, 8.9], "range": [2.0, 1.6, 1.3], "range_without_RPBE": [2.0, 1.6, 1.3]}}, "backward": {"rev-vdW-DF2_zero_point_change_to_the_top_eV": -0.01, "rev-vdW-DF2_prefactor_over_the_top_at_300_°C_per_s": "1.2e+13", "log10_rate_constant_per_s": {"rev-vdW-DF2": [6.5, 7.7, 8.5], "r²SCAN+rVV10": [5.9, 7.2, 8.1], "optB88-vdW": [6.0, 7.3, 8.2], "RPBE": [7.8, 8.8, 9.5], "range": [1.9, 1.6, 1.4], "range_without_RPBE": [0.6, 0.5, 0.4]}}}, "in_rev-vdW-DF2": {"apart": {"CH3CH2CH2CH2*": "C to 1 Si", "CH3CH2CH2CH*": "C to 2 Si", "H*": "H to 1 Co and 1 Si"}, "along_the_path": {"before": {"eV_against_the_top_on_the_structures_mesh": -0.45, "parting_C1–H2_Å": 1.16, "bonded": "C to 1 Co and 1 Si; H to 1 Co"}, "top": {"eV_against_the_top_on_the_structures_mesh": 0.0, "parting_C1–H2_Å": 1.72, "bonded": "C to 1 Co and 1 Si; H to 1 Co and 1 Si"}, "after": {"eV_against_the_top_on_the_structures_mesh": -0.01, "parting_C1–H2_Å": 1.94, "bonded": "C to 1 Co and 1 Si; H to 1 Co and 1 Si"}}, "at_the_top": {"bonds_to_the_slab_Å": {"C1–Si(s)": [1.85], "C1–Co(s)": [2.15], "H2–Co(s)": [1.57], "H2–Si(s)": [1.77]}, "own_bonds_Å": {"C1–C4": 1.52, "C4–C7": 1.54, "C7–C10": 1.53}, "bader_charge_e": -1.01, "bader_charges_e": {"C1": -0.85, "C4": 0.06, "C7": 0.06, "C10": 0.03}, "work_function_eV": {"clean": 5.09, "with_it": 4.73}, "d_band_centre_of_the_bonded_atoms_when_clean_eV": -1.17, "largest_move_of_a_slab_atom_Å": 0.16, "wavenumbers_cm-1": "397i 39 60 106 142 186 230 292 372 445 558 681 759 837 854 968 1024 1043 1064 1077 1173 1224 1267 1295 1331 1366 1412 1431 1446 1450 1605 2884 2915 2928 2942 2956 2958 2988 3008", "structure_Å": "C1 0.00 0.00 1.53; H2 0.27 -1.65 1.14; H3 1.09 -0.10 1.68; C4 -0.76 0.08 2.84; H5 -0.27 0.87 3.46; H6 -1.79 0.42 2.66; C7 -0.78 -1.23 3.65; H8 -1.38 -1.06 4.56; H9 -1.30 -2.00 3.06; C10 0.61 -1.73 4.05; H11 0.54 -2.63 4.68; H12 1.16 -0.96 4.63; H13 1.23 -1.99 3.18; Co(s) -0.87 -1.34 0.10; Si(s) -0.43 1.03 0.05; Si(s) 0.97 -2.78 -0.03"}}, "run_times": ["a search for a fragment's poses with the learned potential PET-MAD (103 atoms): 905 s on 16 vCPUs (Intel Xeon).", "a search for a step's saddles with the learned potential PET-MAD (103 atoms): 1,221 s on 16 vCPUs (Intel Xeon).", "rev-vdW-DF2 search for a saddle and its ends in our DFT code, with the learned potential PET-MAD choosing the steps, 2 runs (103 atoms): 416 to 868 s each on 16 vCPUs (AMD EPYC, Intel Xeon).", "rev-vdW-DF2 relaxation of a slab in our DFT code (90 atoms): 25 s on 16 vCPUs (AMD EPYC).", "rev-vdW-DF2 single point on a slab in our DFT code, with a search for lower electronic states, 3 runs (90 to 103 atoms): 59 to 470 s each on 16 vCPUs (AMD EPYC, Intel Xeon).", "r²SCAN+rVV10 single point on a slab in our DFT code, with a search for lower electronic states, 2 runs (90 to 103 atoms): 132 to 514 s each on 16 vCPUs (AMD EPYC, Intel Xeon).", "optB88-vdW single point on a slab in our DFT code, with a search for lower electronic states, 2 runs (90 to 103 atoms): 64 to 154 s each on 16 vCPUs (AMD EPYC, Intel Xeon).", "RPBE single point on a slab in our DFT code, with a search for lower electronic states, 2 runs (90 to 103 atoms): 38 to 79 s each on 16 vCPUs (AMD EPYC, Intel Xeon).", "searches for saddles and their ends with a learned potential, and not DFT (103 atoms): 24 s on one shared H100.", "rev-vdW-DF2 force constants of an adsorbate by finite differences in our DFT code, 3 runs (103 atoms): 441 to 1,489 s each on 16 vCPUs (AMD EPYC, Intel Xeon)."]}